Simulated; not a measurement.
{"material": "amorphous SiO₂/largely crystalline HfO₂ with an oxide layer of 50% Po and 50% Th", "family": "dipole layers between amorphous silica and largely crystalline hafnia", "design": {"dopant": "Th", "codopant": "Po", "share": 50}, "added_cations_1e14_per_cm2": {"Po": 3.63, "Th": 3.63}, "method": "Learned potentials made this structure. NEP89 quenched the two films, and PET-MAD relaxed them, and then, with every mass set to 25 u, melted the middle of the stack at 5000 K, held it at 3200 K for 4.5 ps, cooled it to 1400 K in 9 ps and then to 100 K, and relaxed it. r²SCAN at 500 eV (PAW, Γ point, dipole correction) then relaxed it for up to 12 steps, towards 0.12 eV/Å. Atoms tagged 0 stayed where the potentials put them, and those tagged 2 moved as one body. The undoped stacks' and crystalline oxides' values were calculated beforehand in the DFT code, with the same PAW files. A threshold shift is the vacuum step of a blank, which is the same stack with a layer of HfO₂, less this stack's.", "check_against_measurements": "This method missed its check: for six elements, differences between mean shifts were 0.32 V off, where 0.25 was allowed and predicting no change gives 0.44. That supports a large change's direction, and not its size. The other quantities are unchecked. No measured shift was compared for Po. No measured shift was compared for Th.", "limits": "There is no silicon channel, gate metal or fixed charge, and the layer was put at the interface by hand. The potentials have no explicit long-range electrostatics. PET-MAD's energies favour large dipoles more than r²SCAN's do, so it probably exaggerates differences between layers. The slab's free faces can set its gap. The melt's height is fixed by an assumed volume for each oxide, which the added thickness mostly repeats.", "note": "This is one small glass. Its step scatters from glass to glass by 0.6 to 1.2 V, depending on the layer, so only the mean of many is a prediction. A state's shares are as the DFT code divides it among the atoms, and another division would give other shares.", "zero_of_the_shifts": "The blank only adds HfO₂ to HfO₂, which should shift nothing, yet its vacuum step lies 0.26 ± 0.05 V from that of the stack with no layer, for an unknown cause. So the zero of these shifts is unsure by about that much, and those from the blank were mostly more negative than the measured ones.", "threshold_shift_of_all_cells_V": {"mean": -0.834, "standard_error": 0.07, "cells": 127, "mean_from_the_stack_with_no_layer": -0.569}, "r2SCAN": {"vacuum_step_hafnia_less_silica_eV": -1.367, "slab_gap_eV": 3.537, "highest_filled_state_shares": {"O": 0.94, "Si": 0.01, "Hf": 0.01, "Po": 0.01, "Th": 0.03}, "lowest_empty_state_shares": {"O": 0.47, "Si": 0.05, "Hf": 0.0, "Po": 0.46, "Th": 0.02}, "threshold_shift_V": 0.593, "largest_force_left_eV_per_angstrom": 0.177, "dopants": {"Po": {"effective_coordination_number": 3.59, "oxygen_bond_angstrom": 2.067, "share_of_its_oxygens_on_Si": 0.53, "share_of_its_oxygens_on_Hf": 0.33}, "Th": {"effective_coordination_number": 5.39, "oxygen_bond_angstrom": 2.33, "share_of_its_oxygens_on_Si": 0.35, "share_of_its_oxygens_on_Hf": 0.6}}, "Si_O_Si_bridges": 40, "oxygens_on_one_Si": 16, "O_O_bonds": 0}, "structure_from_the_learned_potentials": {"cell_angstrom": [10.5, 10.5, 30.0], "elements": "O O O O O O Si O O O O Si O Si O O O O O O Si Si O O O Si O O Si Si O O Si O O O Si Si O O O Si O Si O Si O O O O O Si Si Si O O Si Si O Si O Si O Si O O O Si O O O Si O O O Hf O O O Hf Hf Hf O O O Hf Hf O O O O O O O O O O O Hf O O Hf O Hf O Hf O O Hf Hf O O Hf O O Hf Hf Hf O O O O O Hf Hf Hf O O O O O O Hf O O O Hf Hf O O Hf Hf O O Po Th O O O O O Po O O O O O O Th O Th Th O O Po O O Po", "tags": "100011010110110101000100011010111101001101001011100110001101101100100010121122221211212212122221111112212112212121122112222121111212211211122212111111111111111111111111", "positions_angstrom": [[2.218, 3.329, 14.518], [0.661, 9.747, 8.241], [6.392, 0.08, 5.976], [7.056, 6.276, 7.866], [7.339, 2.974, 11.758], [6.676, 4.091, 9.566], [3.548, 4.322, 8.488], [4.657, 1.398, 14.141], [1.014, 5.761, 5.618], [2.157, 8.419, 9.978], [4.198, 0.28, 17.205], [2.032, 4.522, 5.917], [4.579, 6.765, 11.807], [6.414, 10.21, 9.82], [0.21, 8.219, 6.123], [8.546, 2.188, 9.542], [8.786, 9.761, 6.966], [3.751, 5.169, 9.893], [6.623, 9.384, 8.39], [3.448, 2.837, 9.135], [7.683, 5.137, 8.797], [0.982, 7.817, 10.924], [4.848, 4.446, 7.519], [6.923, 8.059, 6.041], [3.56, 4.6, 5.265], [10.114, 6.547, 9.565], [5.143, 4.235, 12.19], [0.083, 6.417, 8.029], [1.72, 9.9, 9.448], [8.781, 2.547, 7.99], [5.418, 9.278, 10.697], [2.655, 4.958, 12.385], [7.987, 9.96, 12.135], [0.951, 8.605, 12.327], [0.452, 0.403, 5.863], [2.269, 5.973, 14.776], [10.4, 6.648, 6.419], [6.131, 1.59, 6.544], [0.834, 6.191, 10.64], [6.944, 0.381, 12.96], [1.228, 3.154, 5.468], [1.858, 4.747, 13.803], [7.602, 1.926, 7.103], [0.953, 1.858, 6.429], [10.026, 8.08, 10.123], [5.069, 4.354, 5.912], [8.704, 5.818, 9.846], [6.12, 1.338, 9.95], [7.286, 5.751, 12.265], [2.431, 1.623, 7.039], [10.278, 2.245, 7.483], [0.592, 10.228, 12.196], [7.114, 2.608, 10.22], [3.51, 1.493, 8.231], [5.62, 2.829, 5.592], [5.017, 1.381, 7.697], [5.921, 0.399, 14.229], [6.74, 4.252, 12.585], [8.871, 6.285, 5.933], [4.008, 5.236, 11.542], [0.947, 0.131, 10.653], [7.275, 6.494, 6.274], [5.753, 9.397, 18.941], [5.611, 4.94, 16.701], [2.263, 4.556, 7.529], [8.531, 4.134, 7.858], [7.866, 10.09, 10.525], [10.399, 9.663, 6.796], [6.222, 5.468, 5.519], [3.064, 0.186, 9.04], [7.607, 8.39, 12.482], [7.186, 9.444, 6.855], [6.814, 0.907, 15.529], [4.067, 10.316, 24.722], [4.166, 9.295, 20.838], [9.192, 8.149, 20.647], [9.303, 2.67, 22.721], [7.563, 7.876, 24.677], [7.569, 10.319, 24.725], [5.814, 3.917, 24.305], [5.849, 2.703, 20.659], [7.566, 1.259, 23.2], [10.299, 7.373, 15.315], [7.611, 1.493, 21.112], [4.064, 2.623, 24.672], [0.523, 5.616, 19.325], [4.069, 6.504, 23.199], [9.316, 0.14, 22.911], [0.575, 7.11, 20.957], [4.064, 5.067, 24.731], [7.941, 9.791, 17.572], [2.309, 2.663, 22.72], [0.569, 5.063, 24.735], [9.311, 7.917, 22.719], [5.818, 0.14, 22.908], [9.2, 6.924, 19.068], [0.562, 1.629, 20.827], [0.36, 9.008, 17.348], [2.263, 2.912, 20.554], [7.56, 6.734, 21.077], [8.886, 1.787, 18.855], [5.819, 9.169, 24.297], [5.812, 2.667, 22.717], [3.891, 5.542, 19.278], [7.564, 5.068, 24.735], [7.589, 0.134, 19.358], [4.32, 4.014, 20.502], [0.559, 2.621, 24.675], [9.313, 3.918, 24.309], [5.776, 8.074, 20.565], [5.818, 5.388, 22.915], [5.959, 1.53, 19.03], [7.566, 6.507, 23.205], [4.034, 6.764, 21.069], [1.485, 0.796, 13.028], [2.32, 9.166, 24.298], [0.57, 6.501, 23.202], [9.349, 9.274, 16.057], [5.796, 6.586, 19.11], [2.325, 7.912, 22.713], [7.559, 2.625, 24.678], [4.073, 7.874, 24.671], [9.317, 5.391, 22.923], [2.478, 8.188, 20.615], [4.066, 1.254, 23.197], [9.338, 2.927, 20.549], [9.633, 9.855, 19.792], [7.44, 9.232, 20.836], [7.414, 4.018, 20.58], [0.574, 7.872, 24.669], [9.561, 1.011, 16.459], [2.318, 5.385, 22.912], [9.317, 9.17, 24.303], [2.183, 4.427, 19.215], [9.298, 4.1, 15.884], [0.567, 10.312, 24.728], [7.693, 5.561, 19.314], [4.067, 0.264, 19.22], [4.068, 1.511, 21.04], [2.314, 0.137, 22.909], [0.565, 1.253, 23.202], [2.315, 3.917, 24.305], [2.206, 9.744, 19.387], [5.819, 7.916, 22.713], [1.561, 7.24, 16.27], [0.572, 0.53, 18.374], [6.928, 4.63, 17.681], [0.746, 5.783, 17.325], [2.581, 1.787, 18.887], [5.683, 3.524, 15.888], [9.391, 4.385, 19.027], [6.416, 7.394, 11.117], [2.43, 6.967, 19.039], [7.828, 8.13, 15.521], [5.673, 6.417, 16.119], [10.482, 10.029, 14.618], [0.22, 4.796, 13.484], [1.688, 1.221, 16.195], [7.859, 2.569, 16.615], [5.363, 9.427, 14.613], [3.769, 2.177, 15.957], [6.013, 8.662, 16.523], [9.492, 10.459, 12.39], [7.47, 4.026, 14.046], [0.392, 1.528, 14.656], [4.204, 4.724, 17.488], [0.49, 4.158, 20.922], [9.05, 5.517, 14.466]]}, "structure_after_r2SCAN": {"cell_angstrom": [10.5, 10.5, 30.0], "elements": "O O O O O O Si O O O O Si O Si O O O O O O Si Si O O O Si O O Si Si O O Si O O O Si Si O O O Si O Si O Si O O O O O Si Si Si O O Si Si O Si O Si O Si O O O Si O O O Si O O O Hf O O O Hf Hf Hf O O O Hf Hf O O O O O O O O O O O Hf O O Hf O Hf O Hf O O Hf Hf O O Hf O O Hf Hf Hf O O O O O Hf Hf Hf O O O O O O Hf O O O Hf Hf O O Hf Hf O O Po Th O O O O O Po O O O O O O Th O Th Th O O Po O O Po", "tags": "100011010110110101000100011010111101001101001011100110001101101100100010121122221211212212122221111112212112212121122112222121111212211211122212111111111111111111111111", "positions_angstrom": [[2.302, 3.292, 14.655], [0.661, 9.747, 8.241], [6.392, 0.08, 5.976], [7.056, 6.276, 7.866], [7.327, 2.957, 11.756], [6.675, 4.089, 9.564], [3.548, 4.322, 8.488], [4.756, 1.362, 14.279], [1.014, 5.761, 5.618], [2.168, 8.403, 9.95], [4.235, 0.178, 17.379], [2.032, 4.522, 5.917], [4.548, 6.749, 11.834], [6.419, 10.191, 9.837], [0.21, 8.219, 6.123], [8.548, 2.192, 9.542], [8.786, 9.761, 6.966], [3.725, 5.157, 9.915], [6.623, 9.384, 8.39], [3.448, 2.837, 9.135], [7.683, 5.137, 8.797], [1.011, 7.78, 10.905], [4.848, 4.446, 7.519], [6.923, 8.059, 6.041], [3.56, 4.6, 5.265], [10.12, 6.53, 9.567], [5.119, 4.211, 12.185], [0.083, 6.417, 8.029], [1.728, 9.891, 9.447], [8.781, 2.547, 7.99], [5.413, 9.257, 10.687], [2.649, 4.947, 12.482], [8.003, 9.902, 12.171], [0.998, 8.532, 12.327], [0.452, 0.403, 5.863], [2.202, 5.931, 14.9], [10.4, 6.648, 6.419], [6.131, 1.59, 6.544], [0.852, 6.159, 10.618], [7.004, 0.324, 13.05], [1.228, 3.154, 5.468], [1.872, 4.68, 13.917], [7.602, 1.926, 7.103], [0.953, 1.858, 6.429], [10.046, 8.061, 10.126], [5.069, 4.354, 5.912], [8.702, 5.82, 9.842], [6.131, 1.321, 9.938], [7.258, 5.724, 12.184], [2.431, 1.623, 7.039], [10.278, 2.245, 7.483], [0.63, 10.154, 12.224], [7.112, 2.6, 10.217], [3.51, 1.493, 8.231], [5.62, 2.829, 5.592], [5.017, 1.381, 7.697], [6.004, 0.344, 14.345], [6.718, 4.242, 12.569], [8.871, 6.285, 5.933], [3.971, 5.216, 11.578], [0.999, 0.103, 10.697], [7.275, 6.494, 6.274], [5.742, 9.28, 19.146], [5.607, 4.836, 16.893], [2.263, 4.556, 7.529], [8.531, 4.134, 7.858], [7.86, 10.076, 10.565], [10.399, 9.663, 6.796], [6.222, 5.468, 5.519], [3.064, 0.186, 9.04], [7.585, 8.335, 12.479], [7.186, 9.444, 6.855], [6.927, 0.806, 15.641], [4.049, 10.225, 24.933], [4.149, 9.187, 21.025], [9.18, 8.028, 20.855], [9.285, 2.578, 22.932], [7.545, 7.785, 24.888], [7.551, 10.228, 24.936], [5.796, 3.826, 24.516], [5.819, 2.59, 20.872], [7.548, 1.167, 23.411], [10.202, 7.217, 15.557], [7.59, 1.379, 21.32], [4.047, 2.532, 24.883], [0.495, 5.482, 19.539], [4.051, 6.412, 23.41], [9.298, 0.048, 23.122], [0.569, 6.993, 21.157], [4.046, 4.975, 24.941], [7.905, 9.729, 17.751], [2.291, 2.572, 22.931], [0.552, 4.972, 24.946], [9.293, 7.826, 22.93], [5.8, 0.049, 23.119], [9.188, 6.81, 19.272], [0.542, 1.521, 21.042], [0.351, 8.909, 17.499], [2.249, 2.795, 20.76], [7.555, 6.622, 21.284], [8.889, 1.656, 19.073], [5.801, 9.077, 24.508], [5.794, 2.575, 22.928], [3.887, 5.418, 19.49], [7.546, 4.977, 24.945], [7.575, 0.01, 19.576], [4.295, 3.9, 20.736], [0.542, 2.53, 24.886], [9.295, 3.827, 24.52], [5.757, 7.959, 20.773], [5.8, 5.296, 23.126], [5.958, 1.431, 19.229], [7.548, 6.415, 23.416], [4.01, 6.656, 21.279], [1.477, 0.625, 13.19], [2.302, 9.074, 24.508], [0.552, 6.409, 23.413], [9.28, 9.136, 16.244], [5.783, 6.454, 19.338], [2.307, 7.821, 22.924], [7.541, 2.534, 24.888], [4.055, 7.783, 24.881], [9.3, 5.3, 23.133], [2.466, 8.07, 20.802], [4.048, 1.163, 23.408], [9.313, 2.809, 20.761], [9.621, 9.724, 19.98], [7.427, 9.112, 21.042], [7.37, 3.898, 20.746], [0.557, 7.78, 24.88], [9.61, 0.961, 16.652], [2.3, 5.294, 23.123], [9.299, 9.078, 24.513], [2.172, 4.326, 19.449], [9.238, 3.931, 15.95], [0.55, 10.221, 24.939], [7.675, 5.456, 19.506], [4.057, 0.151, 19.404], [4.048, 1.391, 21.235], [2.296, 0.046, 23.12], [0.547, 1.162, 23.413], [2.298, 3.826, 24.516], [2.198, 9.624, 19.561], [5.801, 7.824, 22.924], [1.476, 7.091, 16.46], [0.567, 0.402, 18.563], [6.98, 4.596, 17.811], [0.738, 5.618, 17.53], [2.549, 1.675, 19.078], [5.73, 3.435, 16.052], [9.37, 4.256, 19.231], [6.371, 7.367, 11.138], [2.461, 6.871, 19.21], [7.749, 8.015, 15.736], [5.518, 6.328, 16.343], [10.305, 9.906, 14.75], [0.227, 4.633, 13.615], [1.725, 1.034, 16.259], [7.862, 2.422, 16.875], [5.432, 9.38, 14.728], [3.771, 2.088, 16.06], [5.931, 8.606, 16.69], [9.527, 10.35, 12.412], [7.412, 4.037, 14.035], [0.376, 1.338, 14.8], [4.257, 4.505, 17.753], [0.46, 4.048, 21.129], [9.036, 5.344, 14.561]]}, "run_times": ["melt and quench of 2 cells with the learned potential PET-MAD, 64 runs (168 atoms): 4,283 to 6,099 s each on 4 vCPUs (AMD EPYC).", "r²SCAN relaxation, 128 runs (168 atoms): 510 to 3,477 s each on 16 vCPUs (AMD EPYC, Intel Xeon).", "HSE06 single point, 4 runs (168 atoms): 760 to 1,526 s each on 16 vCPUs (AMD EPYC, Intel Xeon)."]}